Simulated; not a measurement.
{"formula": "TlAg2BiI6", "space_group": "R3", "property": "Bader charges", "method": {"name": "r²SCAN+rVV10, with Bader's analysis of the density", "program": "our DFT code", "known_error": "In our tests on over 100 crystals, our DFT code's and VASP's mean charges of an element differed by 0.01 e in the median, and by about 0.3 e at most, in perchlorates, where our DFT code's match a calculation with all the electrons."}, "notes": ["A Bader charge is not an oxidation state: in a salt it's usually smaller, and in an alloy it also counts how the atoms share the space.", "Our own script averages the atoms' charges, and gives any maximum of the density on a bond between two like atoms of a non-metal or metalloid to those atoms.", "The values leave out spin–orbit coupling.", "The remaining notes are on the crystal's structure and ground state.", "r²SCAN+rVV10 puts Cu's and Ag's filled d levels too high, so such a compound's gap is typically 1 to 2 eV too narrow, and can close.", "With spin–orbit coupling a gap in r²SCAN+rVV10 is usually too narrow, so it needn't be nearer the real one than the gap without."], "structure": {"cell": {"a": 7.791, "c": 21.444}, "sites": [["Tl", "3a", 0, 0, 0], ["Ag", "3a", 0, 0, 0.1783], ["Ag", "3a", 0, 0, 0.6966], ["Bi", "3a", 0, 0, 0.5156], ["I", "9b", 0.0086, 0.35, 0.4413], ["I", "9b", 0.0628, 0.7306, 0.2706]], "relaxed_in": "r²SCAN+rVV10", "starting_structure": "a calculated one from the Alexandria database"}, "values": {"mean_charges_e": {"Tl": 0.6, "Ag": 0.4, "Bi": 1.19, "I": -0.43}, "mean_basin_volumes_Å3": {"Tl": 32.5, "Ag": 21.3, "Bi": 24.9, "I": 45.4}}, "ground_state": {"method": "r²SCAN+rVV10", "program": "our DFT code", "energy_above_hull_meV_per_atom": 48, "magnetic_order": "none"}, "run_times": {"this_property": ["Our DFT code, r²SCAN+rVV10 single point with Bader charges (10 atoms, 100 k-points): 68 s on 4 vCPUs (Intel Xeon)."]}}